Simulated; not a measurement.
{"formula": "Rb3Sb2Br9", "space_group": "P-3m1", "property": "Mössbauer parameters", "of": {"nucleus": "121Sb"}, "method": {"name": "r²SCAN+rVV10", "program": "dft", "known_error": "In our tests its isomer shifts missed 16 measured ones by 0.5 mm/s on average, and its quadrupole couplings missed 83 measured ones of various elements, three of them Sb's, by 10% in the median."}, "notes": ["The parameters are for atoms at rest. Velocities are for the γ ray of 37.13 keV. The coupling is eQVzz, for the ground level's tabulated quadrupole moment Q of −543 mb (Stone, IAEA, INDC(NDS)-0833, 2021).", "The isomer shift is against InSb, from the density at the nucleus by a straight line that is fitted to the measured shifts of 16 sites. In our tests that line put InSb itself at +0.47 mm/s, and not at zero. How well it ranks similar crystals hasn't been tested.", "Spin–orbit coupling is left out, which can move the gradients at and beside Sb. In our tests it moved some heavy elements' by next to nothing, and Bi's in Bi₂Se₃ by over half.", "The remaining notes are on the crystal's structure and ground state.", "A real form can lie above another if it is made at high pressure or temperature. DFT can also misrank two forms, as r²SCAN puts rutile above anatase, and hcp Co above bcc.", "The gap of a halide in r²SCAN+rVV10 is typically 25 to 35% too narrow, by our tests.", "With spin–orbit coupling a gap in r²SCAN+rVV10 is usually too narrow, so it needn't be nearer the real one than the gap without."], "caution": "The crystal's structure or ground state is in some doubt; see the notes after the results.", "values": {"sites": {"Sb": {"isomer_shift_mm_per_s": -8.7, "quadrupole_coupling_mm_per_s": 1.64, "Vzz_1e21_V_per_m2": -3.75, "asymmetry": 0, "Vzz_axis": "along c"}}}, "structure": {"cell": {"a": 7.736, "c": 9.597}, "sites": [["Rb", "1a", 0, 0, 0], ["Rb", "2d", "1/3", "2/3", 0.3329], ["Sb", "2d", "1/3", "2/3", 0.8072], ["Br", "3e", 0.5, 0, 0], ["Br", "6i", 0.1658, 0.8342, 0.6582]], "relaxed_in": "r²SCAN+rVV10", "starting_structure": "a calculated one from the Materials Project"}, "ground_state": {"method": "r²SCAN+rVV10", "program": "dft", "energy_above_hull_meV_per_atom": 14, "magnetic_order": "none"}, "notes_on_the_results": {"notes": ["By Löwdin's projections, Sb's valence shell holds 1.93 s and 2.20 p electrons, of which the p orbital along the axis of Vzz holds 0.76 electrons, and the two across it 0.72 each on average. These counts move charge from anions to cations, so they compare only between sites with like neighbours, and to about 0.03 electron. In our tests an imbalance of under 0.2 electron followed the gradient poorly. In a few test crystals an s electron was worth about −19 mm/s of shift, and a p electron +1.", "The remaining notes are on the crystal's structure and ground state.", "The crystal lies 14 meV per atom above another structure of this formula, one from the Materials Project in space group P2_1/c."]}, "run_times": {"this_property": ["r²SCAN+rVV10 single point with electric field gradients (14 atoms, 100 k-points): 23 s on 4 vCPUs (AMD EPYC).", "r²SCAN+rVV10 single point (14 atoms, 100 k-points): 28 s on 4 vCPUs (AMD EPYC).", "Together these used 3.4 vCPU-minutes."]}}